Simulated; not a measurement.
{"formula": "Na3Sr3Bi2Sb", "space_group": "P-62m", "property": "relaxed structure and formation energy", "method": {"name": "r²SCAN+rVV10", "program": "our DFT code"}, "notes": ["A learned potential took the relaxation's first steps, and DFT finished it. No distortion of lower symmetry was looked for, except any that an order of spins or orbitals brings, so the crystal may be unstable against one.", "The values with spin–orbit coupling rest on a further run, with no atom moved. All the others leave it out. In our tests on six compounds, our DFT code and VASP differed by 0.01 eV per atom on average in the coupling's effect on the formation energy.", "The hull is built from a list of measured and predicted phases of these elements, in the same method. Most of those were relaxed by a learned potential and then loosely by DFT, which in a few left the potential's cell as it was.", "Without spin–orbit coupling, which lowers free atoms of Tl, Pb, Bi and Po, the cohesive energy is too high.", "Our list of phases has no other structure of this formula, so none was compared.", "Its two gaps alone don't show whether spin–orbit coupling has inverted the bands.", "Without spin–orbit coupling, the gap in r²SCAN+rVV10 of a compound of Pb, Bi or Po can be far wider than the real one, as it is in PbTe and Bi₂Te₃.", "With spin–orbit coupling a gap in r²SCAN+rVV10 is usually too narrow, unless the bands are inverted, so it needn't be nearer the real one than the gap without."], "values": {"formation_energy_eV_per_atom": -0.954, "energy_above_hull_meV_per_atom": 2, "cohesive_energy_eV_per_atom": 2.86, "band_gap_eV": 1.12, "gap_is_direct": true, "least_direct_gap_eV": 1.12, "density_g_per_cm3": 4.94, "volume_Å3_per_atom": 32.53, "magnetic_order": "none", "formation_energy_with_spin_orbit_eV_per_atom": -0.94, "band_gap_with_spin_orbit_eV": 0.76, "least_direct_gap_with_spin_orbit_eV": 0.76, "dimensions_of_bonding": 3, "is_polar": false, "nearest_neighbours_Å": {"Na–Sb": 3.15, "Na–Bi": 3.23, "Sr–Sb": 3.44}, "neighbours": {"Na": "2 Sb at 3.15 Å, 2 Bi at 3.23 Å, 2 Na at 3.43 Å and 6 Sr (2 at 3.78 and 4 at 3.87 Å)", "Sr": "1 Sb at 3.44 Å, 4 Bi at 3.50 Å and 6 Na (2 at 3.78 and 4 at 3.87 Å)", "Bi": "3 Na at 3.23 Å and 6 Sr at 3.50 Å", "Sb": "6 Na at 3.15 Å and 3 Sr at 3.44 Å"}, "lowest_mixture_of_other_formulas": [{"formula": "NaSrBi", "space_group": "P-62m", "share_of_atoms": 0.667, "formation_energy_eV_per_atom": -0.919, "structure_is_by_analogy": true}, {"formula": "NaSrSb", "space_group": "P-62m", "share_of_atoms": 0.333, "formation_energy_eV_per_atom": -1.029, "structure_is_by_analogy": true}], "energy_above_that_mixture_meV_per_atom": 2}, "structure": {"cell": {"a": 8.302, "c": 4.904}, "sites": [["Na", "3f", 0.2383, 0, 0], ["Sr", "3g", 0.5854, 0, 0.5], ["Bi", "2c", "1/3", "2/3", 0], ["Sb", "1b", 0, 0, 0.5]], "relaxed_in": "r²SCAN+rVV10", "before_relaxation": {"source": "a calculated one from the Open Quantum Materials Database", "space_group": "P-62m", "cell": {"a": 8.349, "c": 4.92}, "sites": [["Na", "3f", 0.2387, 0, 0], ["Sr", "3g", 0.5847, 0, 0.5], ["Bi", "2c", "1/3", "2/3", 0], ["Sb", "1b", 0, 0, 0.5]]}}, "notes_on_the_results": {"notes": ["The formation energy is relative to bcc Na, fcc Sr (ferromagnetic in r²SCAN+rVV10, unlike the real metal; the moments lower that metal by about 8 meV per Sr atom), rhombohedral Bi and rhombohedral Sb.", "No moments survive from a start with parallel spins.", "The band gap is direct, at Γ."], "on_the_method": {"known_error": "On compounds with a large volume per atom in our tests, it missed measured formation enthalpies by 0.06 eV per atom and volumes by 1.7% on average. Its competing phases and elements may have used any of our builds. Put on one zero, their energies agreed within 0.13 meV per atom in nine of ten, but about one magnetic run in fifty ended in another state."}}, "run_times": {"relaxation_and_ground_state": ["The learned potential PET-MAD, first guess at the structure, which DFT may not use (9 atoms): 13 s on 4 vCPUs (AMD EPYC).", "Our DFT code, r²SCAN+rVV10 single point, 3 runs (9 atoms): from 11 s (36 k-points) to 22 s (200 k-points) on 4 vCPUs (Intel Xeon), summing to 52 s.", "Our DFT code, r²SCAN+rVV10 relaxation (9 atoms, 45 k-points, 5 steps): 28 s on 4 vCPUs (Intel Xeon).", "Our DFT code, r²SCAN+rVV10 single point with band energies, 2 runs (9 atoms, 45 k-points): 11 s (bands at 3 k-points) and 30 s (bands at 49 k-points) on 4 vCPUs (Intel Xeon).", "Our DFT code, r²SCAN+rVV10+SOC single point with band energies, 2 runs (9 atoms, 36 k-points): 13 s (bands at 8 k-points) and 17 s (with a search for the band edges over many further k-points) on 16 vCPUs (Intel Xeon).", "Together these used 17 vCPU-minutes."]}}